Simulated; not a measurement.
{"formula": "CoPt5Bi", "space_group": "P4/mmm", "property": "magnetic ground state among collinear orders", "method": {"name": "r²SCAN", "program": "dft", "known_error": "On metals of V to Ni other than oxides and halides in our tests, it told rightly whether a magnet has a net moment or is an antiferromagnet in 82 of 96, made strong magnets' net moments 14% too large on average, and gave moments to 13 of 22 that have no magnetic order. Its competing phases and elements may have used any of our builds. Put on one zero, their energies agreed within 0.13 meV per atom in nine of ten, but about one magnetic run in fifty ended in another state."}, "notes": ["The moments are spins alone, and a site's is that within a sphere whose radius is about 0.4 of its atom's shortest bond.", "A label such as Pt1 counts that element's sites, in the structure's order.", "The values with spin–orbit coupling rest on a further run, with no atom moved and the spins started along c. All the others leave it out.", "r²SCAN puts the magnetic metals Cr, Fe and Co too low in energy beside many of their compounds, so one that has been made can seem unstable, most of all where that element is among its competing phases.", "Plain r²SCAN's moments in the antiferromagnetic metals that we tested were about right where the measured ones are large, but 1 to 2 μB too high where those are about 2 μB or less. Plain r²SCAN also gives moments, small or large, to many metals that have no magnetic order."], "caution": "Some of these results are doubtful; see the notes after them.", "structure": {"cell": {"a": 3.896, "c": 7.97}, "sites": [["Co", "1a", 0, 0, 0], ["Pt", "1c", 0.5, 0.5, 0], ["Pt", "4i", 0, 0.5, 0.2398], ["Bi", "1d", 0.5, 0.5, 0.5]], "relaxed_in": "r²SCAN", "starting_structure": "a calculated one from the Alexandria database"}, "values": {"magnetic_order": "antiferromagnetic", "kind_of_order_is_decided_in_this_method": true, "net_moment_μB_per_formula_unit": 0.0, "site_moments_μB": {"Co": [2.35, -2.35], "Pt1": [0.21, -0.21], "Pt2": [0.13, -0.13]}, "with_spin_orbit": {"sizes_of_spin_moments_μB": {"Co": 2.34, "Pt": 0.15}}, "without_it_on_the_same_k_points": {"sizes_of_spin_moments_μB": {"Co": 2.35, "Pt": 0.16}}, "list_of_orders": [{"order": "the ground state's order (spins opposed in none of the Co–Co pairs at 3.90 Å and all at 7.96 Å)", "energy_meV_per_magnetic_atom": -19.9}, {"order": "spins opposed in half of the Co–Co pairs at 3.90 Å and none at 7.96 Å", "energy_meV_per_magnetic_atom": -17.2}, {"order": "parallel spins", "energy_meV_per_magnetic_atom": 0}, {"order": "spins opposed in half of the Co–Co pairs at 3.90 Å and all at 7.96 Å", "energy_meV_per_magnetic_atom": 0.2}, {"order": "spins opposed in all of the Co–Co pairs at 3.90 Å and all at 7.96 Å", "energy_meV_per_magnetic_atom": 10.3}]}, "ground_state": {"method": "r²SCAN", "program": "dft", "energy_above_hull_meV_per_atom": 67}, "notes_on_the_results": {"notes": ["By their coarse meshes of k-points, the list's energies can be several meV off.", "Spins are parallel out to 7.79 Å, and opposed in all of the Co–Co pairs at 7.97 Å and in none at 8.71 Å. The spins form alternating (001) layers, 8.0 Å apart.", "This is the lowest state found from seven collinear starts. The list's distances and energies, per Co, are from rougher runs with fewer k-points, on the structure relaxed from parallel spins. With the two compared states relaxed and with the full k-points, this state lies 30 meV per Co below parallel spins. The list leaves out further states, from +42 up."]}}